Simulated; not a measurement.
{"formula": "TlGdP2S6", "space_group": "P2_1", "property": "relaxed structure and formation energy", "method": {"name": "r²SCAN+rVV10", "program": "our DFT code"}, "notes": ["A learned potential took the relaxation's first steps, and DFT finished it. No distortion of lower symmetry was looked for, except any that an order of spins or orbitals brings, so the crystal may be unstable against one.", "The values with spin–orbit coupling rest on a further run, with no atom moved and the spins started along c. All the others leave it out. In our tests on six compounds, our DFT code and VASP differed by 0.01 eV per atom on average in the coupling's effect on the formation energy.", "The hull is built from a list of measured and predicted phases of these elements, in the same method. Most of those were relaxed by a learned potential and then loosely by DFT, which in a few left the potential's cell as it was.", "Without spin–orbit coupling, which lowers free atoms of Tl, Pb, Bi and Po, the cohesive energy is too high.", "A label such as P1 counts that element's sites, in the structure's order.", "Our list of phases has no other structure of this formula, so none was compared.", "The gap in r²SCAN+rVV10 is typically 20 to 30% too narrow, by our tests.", "With spin–orbit coupling a gap in r²SCAN+rVV10 is usually too narrow, so it needn't be nearer the real one than the gap without.", "r²SCAN+rVV10 can choose the wrong magnetic order, or give one to a crystal that really has none."], "caution": "Some of these results are doubtful; see the notes after them.", "values": {"formation_energy_eV_per_atom": -0.941, "energy_above_hull_meV_per_atom": 0, "cohesive_energy_eV_per_atom": 4.16, "band_gap_eV": 2.04, "gap_is_direct": false, "least_direct_gap_eV": 2.08, "density_g_per_cm3": 4.38, "volume_Å3_per_atom": 23.33, "magnetic_order": "ferromagnetic", "kind_of_order_is_decided_in_this_method": false, "net_moment_μB_per_formula_unit": 7.0, "formation_energy_with_spin_orbit_eV_per_atom": -0.924, "band_gap_with_spin_orbit_eV": 1.83, "dimensions_of_bonding": 3, "is_polar": true, "nearest_neighbours_Å": {"P–S": 1.98, "Gd–S": 2.88, "Tl–S": 3.12}, "neighbours": {"Tl": "9 S at 3.12 to 3.63 Å [1 more S at 4.33 Å]", "Gd": "8 S at 2.88 to 2.98 Å [1 more S at 3.87 Å]", "P1 and P2": "3 S at 1.98 to 2.06 Å and 1 P at 2.23 Å", "S1 and S2": "1 P at 2.00 to 2.01 Å, 1 Gd at 2.89 to 2.92 Å and 2 Tl at 3.21 to 3.42 Å", "S3": "1 P at 2.05 Å and 2 Gd at 2.88 and 2.91 Å", "S4": "1 P at 1.98 Å and 3 Tl (1 at 3.12, 1 at 3.25 and 1 at 3.46 Å)", "S5 and S6": "1 P at 2.05 to 2.06 Å, 2 Gd at 2.89 to 2.98 Å and 1 Tl at 3.63 Å"}, "shortest_distances_of_other_pairs_Å": {"Tl–P": 3.71}, "lowest_mixture_of_other_formulas": [{"formula": "Tl2GdP2S7", "space_group": "C2/m", "share_of_atoms": 0.4, "formation_energy_eV_per_atom": -0.882, "structure_is_by_analogy": true}, {"formula": "TlGdP2S7", "space_group": "P2_1/c", "share_of_atoms": 0.367, "formation_energy_eV_per_atom": -0.883, "structure_is_by_analogy": true}, {"formula": "GdPS4", "space_group": "I4_1/acd", "share_of_atoms": 0.2, "formation_energy_eV_per_atom": -1.23, "structure_is_from": "the Materials Project"}, {"formula": "P", "share_of_atoms": 0.033}], "energy_above_that_mixture_meV_per_atom": -18}, "structure": {"cell": {"a": 6.477, "b": 7.298, "c": 9.877, "beta": 91.76}, "sites": [["Tl", "2a", 0.1869, 0, -0.0042], ["Gd", "2a", 0.2878, 0.775, 0.4979], ["P", "2a", 0.1778, 0.2828, 0.3269], ["P", "2a", 0.3068, 0.5103, 0.2052], ["S", "2a", 0.0997, 0.7114, 0.2327], ["S", "2a", 0.0918, 0.6944, 0.7535], ["S", "2a", 0.1332, 0.401, 0.5122], ["S", "2a", 0.3409, 0.4237, 0.0178], ["S", "2a", 0.4082, 0.0899, 0.3316], ["S", "2a", 0.4366, 0.0803, 0.6768]], "relaxed_in": "r²SCAN+rVV10", "before_relaxation": {"source": "a guess, made by putting other elements into another crystal's structure, and relaxing or resizing it with learned potentials", "space_group": "P2_1", "cell": {"a": 6.525, "b": 7.447, "c": 10.318, "beta": 93.56}, "sites": [["Tl", "2a", 0.1892, 0, 0.0053], ["Gd", "2a", 0.2858, 0.776, 0.4969], ["P", "2a", 0.1682, 0.2886, 0.3335], ["P", "2a", 0.2981, 0.51, 0.2184], ["S", "2a", 0.0971, 0.7114, 0.2369], ["S", "2a", 0.1015, 0.7036, 0.745], ["S", "2a", 0.1306, 0.4051, 0.5106], ["S", "2a", 0.3334, 0.4243, 0.0403], ["S", "2a", 0.3944, 0.0973, 0.3395], ["S", "2a", 0.4472, 0.0772, 0.6642]]}}, "notes_on_the_results": {"notes": ["The lowest orders that were compared lie within 1 meV per magnetic atom of each other, so in this method the crystal would order only below about 10 K, if at all, unless other pairs of spins couple more strongly.", "Through its 9 S, Tl shares faces with 2 Tl, edges with 2 Gd and 3 P, and corners with 4 Tl, 4 Gd and 3 P. Through its 8 S, Gd shares edges with 2 Tl, 2 Gd and 2 P, and corners with 4 Tl, 2 Gd and 4 P. Through its 3 S, P1 shares edges with 1 Tl and 1 Gd, and corners with 1 Tl and 3 Gd. Through its 3 S, P2 shares edges with 2 Tl and 1 Gd, and corners with 2 Tl and 1 Gd.", "The formation energy is relative to hcp Tl, ferromagnetic hcp Gd, black P (measured enthalpies usually start from red P or else from white P, which lies higher) and orthorhombic S₈.", "The magnetic order is undecided, since the lowest states are too close to rank with confidence.", "The band gap runs from the top of the valence bands at the zone-boundary point k = (0.5, 0, −0.5) in the majority spin to the bottom of the conduction bands at a point near k = (0.2, 0, 0.11) in the other. The least direct gap within one spin lies at the zone-boundary point k = (0.5, 0, −0.5). Here k is in the reciprocal axes of the conventional cell."], "on_the_method": {"known_error": "On compounds with a large volume per atom in our tests, it missed measured formation enthalpies by 0.06 eV per atom and volumes by 1.7% on average. Its competing phases and elements may have used any of our builds. Put on one zero, their energies agreed within 0.13 meV per atom in nine of ten, but about one magnetic run in fifty ended in another state."}}, "run_times": {"relaxation_and_ground_state": ["The learned potential PET-OMat, first guess at the structure, which DFT may not use (20 atoms): 15 s on 4 vCPUs (AMD EPYC).", "Our DFT code, r²SCAN+rVV10 single point, 16 runs (spin-polarised): from 7 s (20 atoms, 24 k-points, light settings) to 29 s (40 atoms, 12 k-points, light settings) on 16 vCPUs, summing to 3.2 min.", "Our DFT code, r²SCAN+rVV10 relaxation, 4 runs (spin-polarised): from 25 s (20 atoms, 90 k-points, 2 steps) to 46 s (20 atoms, 24 k-points, 8 steps) on 16 vCPUs, summing to 2.4 min.", "Our DFT code, r²SCAN+rVV10 single point with band energies, 3 runs (20 atoms, spin-polarised): from 14 s (18 k-points, bands at 17 k-points) to 49 s (100 k-points, bands at 74 k-points) on 16 vCPUs (AMD EPYC), summing to 94 s.", "Our DFT code, r²SCAN+rVV10+SOC single point with band energies, 2 runs (20 atoms, 18 k-points): 36 s (with a search for the band edges over many further k-points) and 38 s (bands at 17 k-points) on 16 vCPUs (AMD EPYC).", "Together these used 2.3 vCPU-hours."]}}